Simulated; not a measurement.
{"property": "core-level binding energies and their shifts (XPS)", "surface": "hydroxylated α-Al₂O₃(0001), with 15.3 bridging OH per nm²", "species": "AlMe2F (fluorodimethylaluminium), adsorbed whole. Its Al is bonded to 1 O of the surface. It accepts 2 hydrogen bonds.", "structure_from": "r²SCAN+rVV10 in our DFT code relaxed it, after a search with a learned potential. It's the lowest structure found in which the adsorbate stays whole, and its reactions, which may lead lower, weren't searched for. In that functional it lies at -2.06 eV from the clean slab and the free adsorbate.", "series": ["Core levels after adsorption of compounds of Al on hydroxylated α-Al₂O₃(0001), with 15.3 bridging OH per nm², changing the ligands", "Core levels after adsorption of AlMe2F on the metals, nitrides and oxides that meet in selective deposition, changing the surface"], "slab": "The slab was cut from the bulk crystal, with 4 Al–O₃–Al layers, of which the lowest is held. Each outer Al was replaced by three H. Its back is bare and relaxed. Here its cell has 50 Al, 84 O, 27 H, 2 C and F in all, on 1.37 nm², which makes 0.73 of the added species per nm².", "definition": "A binding energy is the energy that takes one electron out of that atom's core shell, with the other electrons relaxed and the nuclei held, as in the main line of an X-ray photoelectron spectrum (XPS). It counts from the clean face's vacuum level, with the substrate's own lines held where they are on the clean face, as spectra are aligned in practice. A measured spectrum counts from the sample's Fermi level, and so lies several eV lower, so it's the distances between the lines here, the substrate's included, that compare with one. A shift is this line less the other, so that a positive one is a higher binding energy. Its initial-state part is the change in the depth of the shell's Kohn–Sham level without a hole, and its final-state part is the rest, which is negative where the hole is better screened. Satellites, multiplets and vibrations are left out.", "method": "Plane-wave PAW DFT in VASP 6.6.1, in r²SCAN, HSE06 and PBEsol, all on that one structure, with a cutoff of 450 eV, real-space projectors, Gaussian smearing of 0.05 eV, the Γ point, and the Coulomb kernel cut off across the vacuum. The PAW files are Al_GW, O, H, C and F. Each energy is the difference of two self-consistent total energies, with and without the hole (ΔSCF). The hole is spherical and has no spin, and the rest of the core is frozen. The runs have no spin. The electron leaves the slab. Our own classical correction turns the thin slab, with a hole in every cell, into a thick solid with one hole. It treats the hole as a charge in a layered dielectric (after Komsa and Pasquarello, Phys. Rev. Lett. 110, 095505, 2013), whose permittivity is the slab's own answer to a field in r²SCAN. With a hole the bands' fillings are held, with few or no empty bands, so VASP's warnings of too few bands and of their order are expected. The energy is minimised until a step gains under 3 meV, or for at most 16 steps (twice, if those still gain over 30), in PBEsol from the ground state's orbitals, and then in each other functional from the last one's. That aims at the state which grows out of the ground state, though where the hole pulls an empty level down, electrons can drift into it. Charges are Bader's, from critic2, and count the hole's own. They're only a rough guide to a shift, since a hole makes its atom's basin swell, and the border between two atoms of one element moves easily. So a species' gain of Bader electrons overstates what the hole draws from the slab, most of all where its atom is bonded to the surface. A bond here is a distance within about 0.4 Å of the sum of two covalent radii.", "scale": "The calculation gives only differences, so each functional is made to match one measured line of each element, which no shift depends on: Al 2p3/2 at 72.7 eV from the Fermi level in aluminium (as given by Preobrajenski et al., 2021), with HSE06 made to match r²SCAN on AlCl3 gas instead; F 1s at 694.31 eV in HF gas (as given by Beach, 1985); C 1s at 290.84 eV in CH4 gas (as given by Wang and Chong, 2025); O 1s at 539.9 eV in H2O gas (as given by Ozaki et al., 2016). ", "known_errors": "Our lab check was on OH, water and small molecules on oxides, half of them on TiO₂. r²SCAN missed 14 measured shifts between two lines of one element in one sample by 0.30 eV on average, or 11% of their mean size (HSE06 by 0.31 eV and PBEsol by 0.29 eV), and by 1.1 at most, and had the right sign in 14 of the 14 of 0.2 eV or more. It missed 4 distances between lines of unlike elements by 0.34 eV on average, or 0.16% (HSE06 by 0.26 eV and PBEsol by 0.53 eV), and by 0.5 at most. That met our own marks. It had no case like this one, with such a species on this sort of substrate, so these values' errors may be larger. The scale of Al is set in a metallic crystal, and carries over to other materials less well. On such scales r²SCAN's binding energies of gases were off from measurements by -0.1 to +0.1 eV for Sn, -1.2 to -0.3 eV for Ti, -1.1 to -0.3 eV for Cr, +0.3 to +0.4 eV for Fe and +0.2 to +0.9 eV for Co (at most 0.3%), and no other element was tested. A distance between such a line and another element's has that error too, and shifts between like compounds should be surer. On the molecules by which we chose the PAW files, r²SCAN's shifts differed on average from those of all-electron PySCF, whose whole core relaxes, by 0.15 eV for Al (6%; 6 molecules; 0.09 eV in the final-state part alone), 0.03 eV for F (3%; 8 molecules; 0.01 eV in the final-state part alone), 0.05 eV for C (1%; 10 molecules; 0.03 eV in the final-state part alone) and 0.03 eV for O (2%; 8 molecules; 0.05 eV in the final-state part alone). In tests on a few insulators and semiconductors, a line moved by 0.03 eV on average and 0.16 at most with the holes twice as far apart, at the same coverage (21 holes, in PBEsol); by 0.03 eV on average and 0.10 at most with a thicker slab (9 holes, in PBEsol); by 0.01 eV on average and 0.08 at most with a finer k-mesh (15 holes, in PBEsol); by 0.03 eV on average and 0.13 at most with a cutoff of 600 eV and exact projectors (9 holes, in r²SCAN). Between our thin slabs of one compound, the distance of the substrate's own lines from each other varies by up to about 0.4 eV (0.7 in SrTiO₃). No shift of a surface species from a free molecule was checked against measurements, and such a one also has the error of the face's vacuum level. The lines are for this coverage, and include the field of the species in the other cells. In three PBEsol tests outside metals, a quarter of the coverage moved a line by 0.14 to 0.37 eV, or 14 to 27% of the species' change to the vacuum level. A line also depends on its structure: bonds 0.02 Å shorter moved one molecule's Hf 4f by 0.22 eV.", "substrate": {"about": "Its own lines are of a hole on one atom near the clean slab's middle, which is only 4 Å under its outermost atoms, moved by their initial-state shifts to the mean of that element's atoms there.", "binding_energy_eV": {"Al 2p3/2": {"r²SCAN": 77.52, "HSE06": 77.42, "PBEsol": 77.28}, "O 1s": {"r²SCAN": 534.24, "HSE06": 534.16, "PBEsol": 534.34}}, "standard_deviation_of_those_atoms'_levels_in_r²SCAN_eV": {"Al": 0.13, "O": 0.04}, "electronic_permittivity_in_the_slab's_middle_in_r²SCAN": 3.1, "change_of_the_vacuum_level_from_the_clean_face's_in_r²SCAN_eV": 0.78}, "lines": [{"line": "Al 2p3/2", "atom": "Al1", "which_is": "Al in AlMe2F, bonded to F and 2 C, and to O of the surface", "atoms_like_it_with_itself": 1, "bond_lengths_ang": {"F": [1.72], "C": [1.97, 1.97], "surface O": [1.89]}, "height_over_the_clean_face's_outermost_heavy_atom_ang": 2.0, "binding_energy_eV": {"r²SCAN": 77.7, "HSE06": 77.63, "PBEsol": 77.59}, "shifts": [{"from": "the substrate's own line", "eV": {"r²SCAN": 0.18, "HSE06": 0.22, "PBEsol": 0.31}, "initial-state_part_in_r²SCAN_eV": -0.23, "final-state_part_in_r²SCAN_eV": 0.41}, {"from": "free AlMe2F's Al bonded to F and 2 C", "eV": {"r²SCAN": -2.77, "HSE06": -2.83, "PBEsol": -2.81}, "initial-state_part_in_r²SCAN_eV": -1.54, "final-state_part_in_r²SCAN_eV": -1.23}], "in_r²SCAN": {"bader_charge_without_and_with_the_hole_e": [2.38, 2.6], "species'_gain_of_bader_electrons_with_the_hole": 0.17, "correction_for_the_hole's_images_already_included_eV": 2.5}}, {"line": "F 1s", "atom": "F2", "which_is": "F in AlMe2F, bonded to Al", "atoms_like_it_with_itself": 1, "bond_lengths_ang": {"Al": [1.72]}, "hydrogen_bonds": ["accepted from O, 1.86 Å from the H", "accepted from O, 1.75 Å from the H"], "height_over_the_clean_face's_outermost_heavy_atom_ang": 2.2, "binding_energy_eV": {"r²SCAN": 689.38, "HSE06": 689.24, "PBEsol": 689.4}, "shifts": [{"from": "free AlMe2F's F bonded to Al", "eV": {"r²SCAN": -1.97, "HSE06": -2.02, "PBEsol": -1.96}, "initial-state_part_in_r²SCAN_eV": -0.78, "final-state_part_in_r²SCAN_eV": -1.19}], "in_r²SCAN": {"bader_charge_without_and_with_the_hole_e": [-0.87, -0.03], "species'_gain_of_bader_electrons_with_the_hole": 0.1, "correction_for_the_hole's_images_already_included_eV": 2.49}}, {"line": "C 1s", "atom": "C3", "which_is": "C in AlMe2F, bonded to 3 H and Al", "atoms_like_it_with_itself": 2, "bond_lengths_ang": {"H": [1.09, 1.1, 1.1], "Al": [1.97]}, "height_over_the_clean_face's_outermost_heavy_atom_ang": 2.8, "binding_energy_eV": {"r²SCAN": 287.65, "HSE06": 287.66, "PBEsol": 287.75}, "shifts": [{"from": "free AlMe2F's C bonded to 3 H and Al", "eV": {"r²SCAN": -2.29, "HSE06": -2.32, "PBEsol": -2.29}, "initial-state_part_in_r²SCAN_eV": -1.36, "final-state_part_in_r²SCAN_eV": -0.93}], "in_r²SCAN": {"bader_charge_without_and_with_the_hole_e": [-0.69, -1.35], "species'_gain_of_bader_electrons_with_the_hole": 0.08, "range_of_the_like_atoms'_initial-state_shifts_from_this_one_eV": [0.0, 0.16], "correction_for_the_hole's_images_already_included_eV": 2.58}}, {"line": "O 1s", "atom": "O4", "which_is": "surface O bonded to H and 2 Al, and to Al of the species", "atoms_like_it_with_itself": 1, "bond_lengths_ang": {"H": [0.99], "Al": [1.9, 2.19], "species Al": [1.89]}, "hydrogen_bonds": ["donated to O, 2.02 Å from the H", "donated to O, 2.03 Å from the H"], "height_over_the_clean_face's_outermost_heavy_atom_ang": 0.2, "binding_energy_eV": {"r²SCAN": 536.54, "HSE06": 536.47, "PBEsol": 536.48}, "shifts": [{"from": "the substrate's own line", "eV": {"r²SCAN": 2.3, "HSE06": 2.31, "PBEsol": 2.14}, "initial-state_part_in_r²SCAN_eV": 1.77, "final-state_part_in_r²SCAN_eV": 0.53}], "in_r²SCAN": {"bader_charge_without_and_with_the_hole_e": [-1.58, -0.99], "correction_for_the_hole's_images_already_included_eV": 2.27}}], "agreement_of_the_functionals": {"shifts_whose_sign_they_agree_on": 5, "shifts_whose_sign_they_disagree_on": 0, "their_mean_span": "0.09 eV, or 5% of the shifts' mean size"}, "clean_face's_top_atoms'_binding_energies_in_r²SCAN_eV": ["O bonded to H and 2 Al, 0.0 Å deep: 535.89", "Al bonded to 6 O, 0.9 Å deep: 77.47", "Al bonded to 6 O, 1.2 Å deep: 77.80", "O bonded to 4 Al, 2.2 Å deep: 534.48"], "structure": {"about": "In Å, with z along the outward normal. The atoms with lines are numbered, and the rest of the species and the slab's nearest atoms follow.", "cell_ang": [[12.576, 0.0, 0.0], [-6.288, 10.891, 0.0], [0.0, 0.0, 21.0]], "atoms": ["Al1 0.00 0.00 0.00", "F2 -1.62 0.57 0.20", "C3 1.19 1.39 0.74", "O4 0.14 0.00 -1.89", "H 0.69 2.37 0.73", "H 2.17 1.51 0.27", "H 1.38 1.18 1.80", "C 0.13 -1.81 0.79", "H 0.31 -1.69 1.86", "H 0.91 -2.49 0.44", "H -0.83 -2.34 0.71", "H 0.87 0.64 -2.06", "H -2.43 -0.10 -1.20", "H -1.61 1.82 -1.18", "Al 0.44 -1.54 -2.96", "H -0.38 -2.88 -1.21", "H 1.25 2.79 -1.20", "H 2.18 -1.89 -1.21", "Al -1.42 0.56 -3.32", "H 3.24 0.19 -1.23", "O -1.61 2.01 -2.12", "O 2.88 0.46 -2.08", "O -2.53 -0.40 -2.12", "O -0.94 -1.03 -4.17", "O 1.98 -2.00 -2.13", "O 1.54 -0.56 -4.18", "O -0.71 -2.63 -2.08", "O 1.07 2.67 -2.13", "O -0.19 1.68 -4.19", "H 1.66 -4.05 -2.03", "O 3.61 3.12 -2.05", "H -1.46 -4.86 -1.19", "O 0.91 -4.66 -2.05", "Al -0.48 3.15 -2.94", "H -2.83 -2.48 -2.02"]}, "run_times": ["the ground state of a slab in VASP, in PBEsol and then r²SCAN and then HSE06, with its answer to a field (164 atoms): 1,318 s on 16 vCPUs (AMD EPYC).", "a core hole of a slab in VASP, in PBEsol and then r²SCAN and then HSE06, 4 runs (164 atoms): 864 to 1,152 s each on 16 vCPUs (AMD EPYC, Intel Xeon)."]}